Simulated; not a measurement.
{"material": "amorphous SiO₂/largely crystalline HfO₂ with an oxide layer of 75% V and 25% Y", "family": "dipole layers between amorphous silica and largely crystalline hafnia", "design": {"dopant": "V", "codopant": "Y", "share": 25}, "added_cations_1e14_per_cm2": {"V": 5.44, "Y": 1.81}, "method": "Learned potentials made this structure. NEP89 quenched the two films, and PET-MAD relaxed them, and then, with every mass set to 25 u, melted the middle of the stack at 5000 K, held it at 3200 K for 4.5 ps, cooled it to 1400 K in 9 ps and then to 100 K, and relaxed it. r²SCAN at 500 eV (PAW, Γ point, dipole correction) then relaxed it for up to 12 steps, towards 0.12 eV/Å. Atoms tagged 0 stayed where the potentials put them, and those tagged 2 moved as one body. The undoped stacks' and crystalline oxides' values were calculated beforehand in the DFT code, with the same PAW files. A threshold shift is the vacuum step of a blank, which is the same stack with a layer of HfO₂, less this stack's.", "check_against_measurements": "This method missed its check: for six elements, differences between mean shifts were 0.32 V off, where 0.25 was allowed and predicting no change gives 0.44. That supports a large change's direction, and not its size. The other quantities are unchecked. No measured shift was compared for V. Measured with Y alone, in other stacks: −0.14 V for 0.1 nm of its oxide, and −0.22 V for 0.7 nm (Zheng et al., IEEE Transactions on Electron Devices, 2022).", "limits": "There is no silicon channel, gate metal or fixed charge, and the layer was put at the interface by hand. The potentials have no explicit long-range electrostatics. PET-MAD's energies favour large dipoles more than r²SCAN's do, so it probably exaggerates differences between layers. The slab's free faces can set its gap. The melt's height is fixed by an assumed volume for each oxide, which the added thickness mostly repeats.", "note": "This is one small glass. Its step scatters from glass to glass by 0.6 to 1.2 V, depending on the layer, so only the mean of many is a prediction. A state's shares are as the DFT code divides it among the atoms, and another division would give other shares.", "zero_of_the_shifts": "The blank only adds HfO₂ to HfO₂, which should shift nothing, yet its vacuum step lies 0.26 ± 0.05 V from that of the stack with no layer, for an unknown cause. So the zero of these shifts is unsure by about that much, and those from the blank were mostly more negative than the measured ones.", "threshold_shift_of_all_cells_V": {"mean": -0.318, "standard_error": 0.074, "cells": 126, "mean_from_the_stack_with_no_layer": -0.05}, "r2SCAN": {"vacuum_step_hafnia_less_silica_eV": -1.821, "slab_gap_eV": 2.351, "highest_filled_state_shares": {"O": 0.95, "Si": 0.01, "Hf": 0.03, "V": 0.01, "Y": 0.0}, "lowest_empty_state_shares": {"O": 0.26, "Si": 0.0, "Hf": 0.02, "V": 0.72, "Y": 0.0}, "threshold_shift_V": 0.328, "largest_force_left_eV_per_angstrom": 0.116, "dopants": {"V": {"effective_coordination_number": 3.85, "oxygen_bond_angstrom": 1.714, "share_of_its_oxygens_on_Si": 0.18, "share_of_its_oxygens_on_Hf": 0.5}, "Y": {"effective_coordination_number": 4.78, "oxygen_bond_angstrom": 2.259, "share_of_its_oxygens_on_Si": 0.1, "share_of_its_oxygens_on_Hf": 0.5}}, "Si_O_Si_bridges": 46, "oxygens_on_one_Si": 5, "O_O_bonds": 0}, "HSE06_on_that_structure": {"vacuum_step_hafnia_less_silica_eV": -1.938, "slab_gap_eV": 3.49}, "structure_from_the_learned_potentials": {"cell_angstrom": [10.5, 10.5, 30.0], "elements": "O Si Si O O Si Si O O Si O O Si O O O O O Si O O O O O O O O O Si O O Si O O O Si Si O O O Si O O O Si O O Si O O Si Si Si O Si O O O O Si O O Si Si Si O Si Si O O O O Hf Hf O Hf Hf O O O Hf Hf O O O O O O O O O O Hf O O O Hf Hf Hf O O O O O O Hf O Hf O O O O O O O O O Hf Hf Hf O O O Hf O O O Hf O O Hf Hf Hf O O Hf O O Hf O O Hf O Hf V V O O O O O O O O O O Y O V O O Y O V O O V O V O", "tags": "10001011111010010011000010101010111011110000100001011100011010100010011012111211221212221212222112122111222112121122222121111112121121222211112211111111111111111111111111", "positions_angstrom": [[10.22, 0.118, 10.028], [2.773, 7.508, 6.225], [5.548, 6.995, 7.03], [3.584, 1.217, 7.97], [3.188, 0.326, 12.42], [3.217, 6.475, 8.736], [10.494, 5.177, 10.739], [2.527, 1.846, 10.419], [4.105, 10.279, 10.021], [4.337, 10.023, 11.604], [8.238, 2.355, 9.635], [2.497, 7.604, 7.825], [2.21, 1.585, 12.018], [8.548, 8.969, 6.068], [0.393, 4.509, 6.804], [0.934, 8.376, 10.003], [6.854, 7.806, 7.542], [10.115, 5.268, 9.167], [3.798, 1.289, 9.551], [5.191, 7.302, 13.75], [9.142, 8.653, 8.638], [6.147, 5.694, 6.268], [2.276, 0.732, 5.838], [8.913, 0.657, 7.605], [1.51, 4.679, 11.113], [10.33, 0.14, 5.46], [0.622, 1.212, 12.218], [8.212, 4.478, 7.511], [10.086, 0.1, 11.654], [4.796, 1.503, 5.688], [9.427, 4.1, 11.262], [2.027, 4.667, 6.758], [2.981, 6.63, 10.298], [10.427, 9.145, 12.269], [5.107, 2.182, 9.925], [0.05, 9.358, 9.058], [5.402, 3.759, 9.744], [2.596, 2.784, 13.008], [7.232, 8.468, 11.593], [1.97, 7.573, 12.458], [6.69, 4.342, 6.968], [7.545, 0.778, 5.344], [4.416, 7.71, 6.073], [2.776, 3.269, 6.348], [7.231, 10.085, 11.291], [5.593, 3.934, 8.111], [2.401, 5.958, 5.79], [9.656, 5.201, 7.62], [9.346, 6.672, 7.009], [7.873, 4.035, 15.127], [8.824, 0.057, 6.073], [3.006, 5.31, 11.256], [0.705, 7.913, 11.564], [8.514, 0.313, 11.999], [1.202, 10.078, 6.165], [2.55, 5.073, 8.246], [4.798, 6.534, 8.39], [10.26, 6.594, 11.465], [4.164, 4.439, 10.527], [6.364, 1.635, 6.101], [6.759, 4.233, 10.506], [6.475, 1.238, 7.683], [8.054, 3.345, 10.932], [3.366, 1.736, 6.455], [7.773, 1.135, 8.667], [0.888, 9.844, 7.756], [3.57, 7.543, 13.015], [8.456, 7.984, 7.333], [6.737, 3.186, 5.856], [3.508, 5.75, 12.781], [7.304, 10.46, 9.716], [1.851, 8.677, 5.572], [4.563, 2.905, 20.473], [4.484, 2.126, 24.23], [1.08, 7.15, 18.752], [8.097, 3.592, 20.538], [0.955, 8.456, 20.515], [2.733, 0.977, 24.654], [4.437, 9.428, 18.796], [6.138, 9.429, 16.346], [2.731, 10.043, 23.127], [6.237, 10.041, 23.125], [2.604, 1.965, 20.387], [4.484, 3.378, 22.648], [2.843, 9.837, 20.846], [6.236, 8.669, 24.595], [9.734, 8.668, 24.606], [7.995, 8.63, 22.643], [0.864, 8.454, 16.041], [2.732, 6.23, 24.655], [6.348, 9.713, 20.953], [4.484, 0.654, 22.839], [9.732, 4.788, 23.131], [7.984, 5.906, 22.835], [6.235, 0.976, 24.653], [6.563, 2.145, 20.284], [5.938, 5.533, 19.137], [4.484, 7.376, 24.227], [2.56, 5.867, 19.462], [0.976, 8.63, 22.643], [7.986, 3.38, 22.646], [9.571, 9.794, 21.031], [7.992, 4.97, 19.051], [4.327, 6.899, 18.986], [0.983, 0.657, 22.838], [2.73, 4.789, 23.133], [4.482, 5.903, 22.84], [0.876, 3.136, 20.562], [6.157, 4.51, 20.985], [6.235, 3.418, 24.601], [4.441, 1.725, 18.708], [7.986, 0.657, 22.835], [2.699, 7.304, 20.844], [9.854, 4.455, 21.095], [0.983, 3.379, 22.651], [2.73, 8.669, 24.595], [6.234, 6.228, 24.654], [7.986, 2.124, 24.229], [6.234, 4.79, 23.13], [8.205, 4.952, 16.974], [4.485, 8.628, 22.643], [8.915, 9.758, 16.403], [6.366, 7.164, 20.362], [10.09, 8.208, 17.612], [3.461, 7.419, 16.527], [0.995, 9.708, 18.89], [4.212, 4.413, 19.209], [7.985, 7.376, 24.226], [5.642, 3.357, 13.832], [9.73, 3.416, 24.605], [5.121, 8.066, 17.364], [2.715, 0.321, 18.933], [0.98, 7.377, 24.228], [2.454, 4.567, 21.041], [9.731, 6.224, 24.656], [9.734, 10.038, 23.129], [9.734, 0.973, 24.656], [0.981, 5.905, 22.84], [4.593, 8.437, 20.545], [6.415, 6.515, 17.376], [9.465, 2.155, 20.036], [8.209, 8.067, 20.675], [2.734, 3.419, 24.606], [0.983, 2.123, 24.233], [7.195, 2.87, 14.072], [2.524, 8.744, 15.871], [9.793, 3.642, 17.063], [6.311, 3.834, 17.609], [7.532, 9.048, 14.24], [9.899, 7.185, 20.764], [4.254, 8.45, 11.831], [2.942, 10.099, 16.776], [7.696, 6.464, 13.416], [1.387, 1.809, 17.931], [7.382, 1.267, 14.812], [9.255, 6.589, 16.918], [7.948, 0.484, 19.645], [2.012, 3.868, 16.138], [6.81, 7.747, 13.2], [1.231, 4.282, 18.848], [3.143, 8.62, 14.271], [3.61, 3.677, 14.538], [6.944, 1.14, 17.57], [0.974, 3.345, 17.354], [8.493, 8.848, 18.835], [4.734, 2.244, 16.054], [7.52, 10.122, 15.581], [5.831, 0.09, 11.978], [5.627, 2.222, 17.457], [7.764, 2.742, 12.425]]}, "structure_after_r2SCAN": {"cell_angstrom": [10.5, 10.5, 30.0], "elements": "O Si Si O O Si Si O O Si O O Si O O O O O Si O O O O O O O O O Si O O Si O O O Si Si O O O Si O O O Si O O Si O O Si Si Si O Si O O O O Si O O Si Si Si O Si Si O O O O Hf Hf O Hf Hf O O O Hf Hf O O O O O O O O O O Hf O O O Hf Hf Hf O O O O O O Hf O Hf O O O O O O O O O Hf Hf Hf O O O Hf O O O Hf O O Hf Hf Hf O O Hf O O Hf O O Hf O Hf V V O O O O O O O O O O Y O V O O Y O V O O V O V O", "tags": "10001011111010010011000010101010111011110000100001011100011010100010011012111211221212221212222112122111222112121122222121111112121121222211112211111111111111111111111111", "positions_angstrom": [[10.205, 0.098, 10.041], [2.773, 7.508, 6.225], [5.548, 6.995, 7.03], [3.584, 1.217, 7.97], [3.151, 0.254, 12.395], [3.217, 6.475, 8.736], [10.453, 5.15, 10.735], [2.497, 1.763, 10.39], [4.099, 10.217, 10.016], [4.333, 9.974, 11.602], [8.245, 2.363, 9.609], [2.497, 7.604, 7.825], [2.167, 1.505, 11.977], [8.548, 8.969, 6.068], [0.393, 4.509, 6.804], [0.926, 8.354, 9.988], [6.854, 7.806, 7.542], [10.115, 5.268, 9.167], [3.797, 1.236, 9.545], [5.034, 7.174, 13.857], [9.142, 8.653, 8.638], [6.147, 5.694, 6.268], [2.276, 0.732, 5.838], [8.913, 0.657, 7.605], [1.468, 4.645, 11.076], [10.33, 0.14, 5.46], [0.592, 1.145, 12.225], [8.212, 4.478, 7.511], [10.053, 0.042, 11.662], [4.796, 1.503, 5.688], [9.374, 4.091, 11.275], [2.027, 4.667, 6.758], [2.992, 6.602, 10.3], [10.424, 9.094, 12.268], [5.096, 2.141, 9.928], [0.05, 9.358, 9.058], [5.376, 3.723, 9.73], [2.504, 2.75, 12.921], [7.15, 8.424, 11.502], [1.964, 7.516, 12.392], [6.69, 4.342, 6.968], [7.545, 0.778, 5.344], [4.416, 7.71, 6.073], [2.776, 3.269, 6.348], [7.201, 10.044, 11.268], [5.593, 3.934, 8.111], [2.401, 5.958, 5.79], [9.656, 5.201, 7.62], [9.346, 6.672, 7.009], [7.451, 3.836, 14.97], [8.824, 0.057, 6.073], [2.967, 5.255, 11.216], [0.68, 7.872, 11.534], [8.486, 0.217, 12.017], [1.202, 10.078, 6.165], [2.55, 5.073, 8.246], [4.798, 6.534, 8.39], [10.224, 6.566, 11.463], [4.121, 4.381, 10.499], [6.364, 1.635, 6.101], [6.724, 4.223, 10.493], [6.475, 1.238, 7.683], [8.016, 3.332, 10.903], [3.366, 1.736, 6.455], [7.773, 1.135, 8.667], [0.888, 9.844, 7.756], [3.526, 7.464, 13.012], [8.456, 7.984, 7.333], [6.737, 3.186, 5.856], [3.441, 5.669, 12.753], [7.298, 10.466, 9.711], [1.851, 8.677, 5.572], [4.243, 2.519, 20.212], [4.156, 1.7, 23.958], [0.77, 6.805, 18.487], [7.773, 3.195, 20.257], [0.634, 8.053, 20.251], [2.405, 0.552, 24.382], [4.117, 9.022, 18.528], [5.882, 9.08, 16.198], [2.403, 9.617, 22.854], [5.908, 9.616, 22.853], [2.296, 1.582, 20.147], [4.155, 2.953, 22.376], [2.513, 9.433, 20.589], [5.908, 8.243, 24.323], [9.406, 8.242, 24.334], [7.666, 8.205, 22.371], [0.54, 8.222, 15.736], [2.403, 5.804, 24.383], [6.018, 9.302, 20.684], [4.156, 0.228, 22.567], [9.403, 4.362, 22.859], [7.655, 5.481, 22.563], [5.906, 0.551, 24.381], [6.239, 1.73, 20.008], [5.605, 5.142, 18.892], [4.155, 6.95, 23.955], [2.241, 5.492, 19.2], [0.647, 8.204, 22.371], [7.658, 2.955, 22.374], [9.237, 9.371, 20.761], [7.695, 4.675, 18.841], [4.02, 6.504, 18.7], [0.654, 0.232, 22.566], [2.402, 4.364, 22.861], [4.154, 5.478, 22.568], [0.554, 2.746, 20.28], [5.823, 4.09, 20.71], [5.907, 2.992, 24.329], [4.13, 1.326, 18.45], [7.658, 0.231, 22.562], [2.384, 6.9, 20.584], [9.526, 4.034, 20.822], [0.654, 2.953, 22.379], [2.401, 8.244, 24.322], [5.905, 5.803, 24.381], [7.658, 1.698, 23.956], [5.905, 4.365, 22.858], [7.922, 4.709, 16.774], [4.156, 8.203, 22.371], [8.667, 9.572, 16.299], [6.026, 6.756, 20.129], [9.809, 7.936, 17.347], [3.078, 7.153, 16.3], [0.651, 9.348, 18.645], [3.876, 4.019, 18.939], [7.657, 6.95, 23.954], [5.365, 3.002, 13.553], [9.401, 2.99, 24.332], [4.816, 7.674, 17.076], [2.386, -0.048, 18.72], [0.652, 6.952, 23.955], [2.132, 4.169, 20.772], [9.402, 5.799, 24.383], [9.406, 9.612, 22.856], [9.405, 0.547, 24.384], [0.653, 5.479, 22.567], [4.287, 8.035, 20.27], [6.092, 6.086, 17.093], [9.131, 1.76, 19.751], [7.9, 7.629, 20.408], [2.405, 2.993, 24.334], [0.654, 1.698, 23.961], [6.922, 2.618, 13.901], [2.202, 8.546, 15.683], [9.496, 3.351, 16.781], [6.059, 3.41, 17.506], [7.294, 8.901, 14.141], [9.594, 6.768, 20.527], [4.34, 8.39, 11.897], [2.586, 9.877, 16.624], [7.486, 6.377, 13.218], [1.018, 1.486, 17.758], [7.135, 1.051, 14.682], [8.978, 6.314, 16.648], [7.635, 0.066, 19.408], [1.782, 3.555, 15.982], [6.593, 7.659, 13.058], [0.879, 3.952, 18.605], [3.024, 8.606, 14.193], [3.473, 3.617, 14.454], [6.675, 0.722, 17.284], [0.658, 3.012, 17.112], [8.181, 8.425, 18.582], [4.51, 1.99, 15.845], [7.236, 9.942, 15.536], [5.812, 0.072, 11.964], [5.356, 1.843, 17.255], [7.687, 2.633, 12.342]]}, "run_times": ["melt and quench of 2 cells with the learned potential PET-MAD, 64 runs (170 atoms): 2,615 to 6,395 s each on 4 vCPUs (AMD EPYC, Intel Xeon).", "r²SCAN relaxation, 128 runs (170 atoms): 99 to 728 s each on 16 vCPUs (AMD EPYC, Intel Xeon).", "HSE06 single point, 4 runs (170 atoms): 606 to 1,028 s each on 16 vCPUs (AMD EPYC, Intel Xeon)."]}